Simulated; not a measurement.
{"formula": "La4Ni3Zn", "space_group": "Pmm2", "property": "optical response and colour of a metal", "method": {"name": "r²SCAN", "program": "dft", "known_error": "In our tests on 21 metals, its reflectance near 633 nm missed the measured one by 4 percentage points in the median, but by 19 to 28 in copper, TiN and AuAl₂, and in an earlier test by 38 in VN."}, "notes": ["The spectrum is that of independent particles, without local fields or spin–orbit coupling. The free electrons' damping isn't calculated, but taken as 0.1 eV. The transitions between bands are smeared by 0.1 eV, and their lifetimes, which would smooth peaks and dips, are left out.", "A reflectance is a flat surface's at normal incidence, and the colour is that of its mirror reflection in daylight. They and ε are means over polarisations. The film is free-standing and has that mean ε, and the sunlight is AM1.5G. The sphere is far smaller than the wavelength, and a value for a range is a mean over photon energy.", "r²SCAN misplaces the f levels of La, so the transitions from or to them are unreliable.", "The lowest plasmon is taken as the first energy at which ε₁ rises through zero with an ε₂ under 2, or under 5 if that zero is sharp. The strongest peak of energy loss can lie far higher. Over 8 eV ε₁ often grazes zero, so the plasmon can be many eV wide, and another zero could have counted. Its energy hasn't been tested against measurement."], "structure": {"cell": {"a": 3.917, "b": 4.528, "c": 10.812}, "sites": [["La", "1a", 0, 0, 0], ["La", "1b", 0, 0.5, 0.291], ["La", "1c", 0.5, 0, 0.5055], ["La", "1d", 0.5, 0.5, 0.7614], ["Ni", "1a", 0, 0, 0.6974], ["Ni", "1b", 0, 0.5, 0.5656], ["Ni", "1c", 0.5, 0, 0.1999], ["Zn", "1d", 0.5, 0.5, 0.0764]], "relaxed_in": "r²SCAN", "starting_structure": "a calculated one from the Alexandria database"}, "values": {"unscreened_plasma_energy_of_free_electrons_eV": 3.21, "least_unscreened_plasma_energy_over_polarisations_eV": 2.43, "polarisation_of_plasmon_and_onset": "along b", "lowest_plasmon_eV": 11.77, "interband_onset_eV": null, "reflectance_percent": {"450 nm": 57, "550 nm": 56, "633 nm": 56, "650 nm": 57}, "permittivity_at_633_nm": {"ε1": -3.0, "ε2": 20}, "interband_ε2": {"0.5 eV": 72, "0.75 eV": 51, "1 eV": 38, "1.25 eV": 29, "1.5 eV": 26, "2 eV": 20, "3 eV": 12, "5 eV": 4.7}, "plasmonic_quality_−ε1/ε2_at_633_nm": 0.15, "colour_CIELAB": {"L*": 80, "a*": 0, "b*": 0, "C*": 0}, "sunlight_absorbed_by_an_opaque_piece_percent": 39, "daylight_through_a_10_nm_film_percent": 23, "width_of_hyperbolic_range_eV": 0.0, "absorption_of_a_small_sphere_in_water_um2_per_um3": {"400 to 700 nm": 16, "700 to 1350 nm": 5.2}, "mean_interband_ε2_from_800_to_2500_nm": 41}, "ground_state": {"method": "r²SCAN", "program": "dft", "energy_above_hull_meV_per_atom": 21, "magnetic_order": "none"}, "notes_on_the_results": {"notes": ["The free electrons' plasma energy is 3.21 eV (3.3 along a, 3.7 along b and 2.4 along c). The plasmon is given for light polarised along b, where the crystal conducts best. With the transitions between bands, the lowest plasmon lies at 11.77 eV, where that polarisation's ε₁ rises through zero and ε₂, with the free electrons' part, is 0.66.", "For light polarised along b, the ε₂ of the transitions between bands is already over 1 at 0.3 eV, the lowest energy that is looked at, so no onset is given. A clear window, in which it stays under 1 just above the plasmon, is looked for only where the plasmon lies under 5 eV.", "At 633 nm, depending on the polarisation, it reflects 59% along a, 53% along b and 57% along c, a contrast of 5 points by the unrounded values.", "The absorption of a small sphere of it in water has no strong, clear peak between 0.5 and 5 eV, but rises to 113 μm² per μm³ by 5 eV. The sphere's plasmon needs ε₁ near −3.5 and a small ε₂."]}, "run_times": {"this_property": ["r²SCAN single point with independent-particle optics (8 atoms, 324 k-points, 117 empty bands, k·p interpolation between the k-points): 72 min on 4 vCPUs (AMD EPYC)."]}}